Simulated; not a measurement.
{"step": "SiH2Cl2* → SiHCl2* + H*", "covered_by": "CH2CHCH2*, 6 in the cell, or 3.8 a nm²", "face": "PtSi(011)", "about": "Part of a network of reactions for the thermal atomic layer deposition of PtSi on itself. The slab was cut from the crystal at rev-vdW-DF2's lattice (a = 5.657, b = 3.626, c = 5.967 Å), and is 8.2 Å thick, with its lowest 50% of atoms held and Si outermost. In rev-vdW-DF2 it had the lowest surface energy of 37 endings of 9 low-index faces that aren't polar, each in its smallest cell, at chemical potentials midway between those of the film's equilibria with its two neighbouring solids. In rev-vdW-DF2's tests of this slab with Cl, CO and an adatom, a finer k-mesh than the energies' moved an energy of adsorption by up to 0.02 eV (1.4%), and more held layers by 0.11 eV (9.7%), where the percentages are of those energies' mean size.", "method": "Plane-wave PAW DFT in our DFT code. rev-vdW-DF2 made the structures and vibrations, from starts that learned potentials proposed, and r²SCAN+rVV10, optB88-vdW and RPBE are single points on those structures. optB88-vdW is close kin to rev-vdW-DF2, so their agreement shows little. RPBE has no dispersion, so it binds large fragments too weakly, to the slab and to each other. A star marks what is adsorbed. Energies are electronic, with no zero-point energy unless they say so. PET-MAD ran with D3 dispersion. The slab is Pt48Si48, with its lowest 48 atoms held, in a cell of 1.58 nm² by 27.5 Å, with a dipole correction. Its k-mesh is 2×2 shifted for structures and 2×2 shifted for energies, which are extrapolated from a Gaussian smearing of 0.2 eV. Each energy had a search for lower electronic states. rev-vdW-DF2's also tested for a magnet, and the other methods have spin only where it found one. In a bond or a structure the slab's atoms are marked (s) and the layer's (l), and z is from the slab's highest atom under the layer alone. Atoms count as bonded within 1.22 times the sum of their covalent radii plus 0.1 Å, and hollows of different stacking aren't told apart. Wavenumbers are with the slab held still, so by the reduced mass the stretch of a bond to one of its atoms is too low, by up to about half where that atom is much the lighter. The layer is held still too, so the stretch of a heavy atom's bond to one of its light atoms can be several times too low. The layer's copies are spectators, and whatever the equation names is added to them. Every structure has that same count, which stay whole on the slab but are arranged anew, and its energy is taken against the layer alone, as its own search arranged it, which needn't be the lowest way. What is added can squeeze the spectators into the rest of a small cell, which can cost more than on a wide face at this coverage. Only a metal atom that is added, bare or in a complex, may bond to spectators, and not if one of its ligands is their like. Any other bond to one counts as another species, and so as another step. Whether such a layer would form, or last at a process's temperature, isn't tested here. Each reactant and product is at its lowest found, in a cell of its own with the whole layer. But SiH2Cl2* was sought by landing the free molecule, so a lower form may lie behind a barrier. A path may pass through such a form, and the values still count from the given one.", "the_layer_alone_in_rev-vdW-DF2": {"copies_by_their_bonds": {"C to 1 Si": 4, "C to 1 Pt; C to 1 Si (×2)": 2}}, "search": "The learned potential PET-MAD began 18 scans and 40 guesses with the bonds half made, tried tops in 112 further arrangements of the spectators, and refined the lowest. DFT tried 2 of its lowest paths, and a lower one may exist. Moves between sites, of the spectators too, are taken to be faster than the step.", "known_errors": ["Against 15 barriers of small molecules on Ru, Rh, Ir and NiAl, derived from measurements (three are those of functionals that match molecular beams, one of them RPBE), the mean absolute error was 0.41 eV (46% of the mean size) in rev-vdW-DF2, 0.50 (55%) in r²SCAN+rVV10, 0.35 (39%) in optB88-vdW and 0.16 (18%) in RPBE. On average rev-vdW-DF2 put the 7 from the gas 0.56 eV (77%) too low, the 5 splittings on the surface 0.29 eV (31%) too low and the 3 recombinations 0.28 eV (22%) too high. In rev-vdW-DF2, 29 differences between them of over 0.2 eV (0.87 on average) were 58% off, and 86% had the right sign. So rev-vdW-DF2 missed our pass mark (0.2 eV and 25%, with differences under 50% off and 85% right in sign). RPBE met it. Trends between faces are barely tested. No measured case had a halogen, a precursor or a large ligand, or was on Mo or a silicide.", "That check is of clean faces. Among spectators only two values were checked, water's binding among O on Ru and CO's barrier to burning among O on Rh (with 0.44 of a layer, against the measured 0.5), and the mean absolute error was 0.18 eV (20% of the mean size) in rev-vdW-DF2, 0.33 (37%) in r²SCAN+rVV10, 0.18 (21%) in optB88-vdW and 0.27 (30%) in RPBE. These are too few for a pass.", "A lower arrangement may exist. A fragment that is no step's reactant has seldom had such a start.", "Of 161 random states and tops on covered faces, a search twice as long from another seed found one lower by over 0.1 eV for 29 (18%), by 1.12 eV at most, and only a higher one for 25. It found one for 1 of the 2 that had none.", "In 14 random cases with no spin in the narrower cells, VASP's r²SCAN+rVV10 gave the saddles' heights over their two ends within 0.008 eV of this program's on average (1.0% of their mean size), and 0.04 eV at worst."], "outcome": "The top is a saddle that was converged on DFT's forces, with a negative curvature along its mode. DFT relaxations from its two sides gave the structures before and after it. Those could stop at 0.05 eV/Å, so either may be a shelf and no true minimum.", "top_above_the_reactants_eV": {"covered": {"rev-vdW-DF2": 0.78, "r²SCAN+rVV10": 0.84, "optB88-vdW": 0.81, "RPBE": 1.26, "range": "0.48 eV, 52% of their mean size (0.06 eV without RPBE)"}, "clean": {"rev-vdW-DF2": 0.33, "r²SCAN+rVV10": 0.31, "optB88-vdW": 0.4, "RPBE": 0.34}}, "top_above_the_free_molecule_eV": {"covered": {"rev-vdW-DF2": 0.36, "r²SCAN+rVV10": 0.39, "optB88-vdW": 0.24, "RPBE": 1.55, "range": "1.31 eV, 206% of their mean size (0.15 eV without RPBE)", "signs": "agree"}, "clean": {"rev-vdW-DF2": -0.03, "r²SCAN+rVV10": -0.1, "optB88-vdW": -0.06, "RPBE": 0.56}}, "top_above_the_products_eV": {"covered": {"rev-vdW-DF2": 1.34, "r²SCAN+rVV10": 1.47, "optB88-vdW": 1.6, "RPBE": 1.85, "range": "0.51 eV, 33% of their mean size (0.26 eV without RPBE)"}, "clean": {"rev-vdW-DF2": 1.65, "r²SCAN+rVV10": 1.91, "optB88-vdW": 1.65, "RPBE": 1.65}}, "reaction_energy_eV": {"covered": {"rev-vdW-DF2": -0.57, "r²SCAN+rVV10": -0.63, "optB88-vdW": -0.79, "RPBE": -0.59, "range": "0.22 eV, 34% of their mean size (0.22 eV without RPBE)", "signs": "agree"}, "clean": {"rev-vdW-DF2": -1.32, "r²SCAN+rVV10": -1.6, "optB88-vdW": -1.26, "RPBE": -1.31}}, "rise_of_the_top_from_the_clean_face_eV": {"rev-vdW-DF2": 0.39, "r²SCAN+rVV10": 0.49, "optB88-vdW": 0.3, "RPBE": 0.99, "range": "0.69 eV, 127% of their mean size (0.19 eV without RPBE)", "signs": "agree"}, "rates": {"about": "By transition-state theory, at kT/h over the highest in free energy of the top and the two sides, with no tunnelling, diffusion or count of equivalent paths. Where two fragments meet, a constant is per site, and is to be multiplied by both coverages. The adsorbate's atoms vibrate harmonically on a rigid slab, with imaginary modes and those under 50 cm⁻¹ raised to that, which understates the entropy of what is loosely bound. They leave out the layer's own vibrations and the entropy of its arrangements.", "°C": [200, 300, 400], "forward": {"rev-vdW-DF2_zero_point_change_to_the_top_eV": -0.04, "rev-vdW-DF2_prefactor_over_the_top_at_300_°C_per_s": "1.2e+11", "log10_rate_constant_per_s": {"rev-vdW-DF2": [3.2, 4.6, 5.6], "r²SCAN+rVV10": [2.6, 4.1, 5.1], "optB88-vdW": [2.9, 4.3, 5.3], "RPBE": [-1.9, 0.4, 2.0], "range": [5.1, 4.2, 3.6], "range_without_RPBE": [0.6, 0.5, 0.5]}}, "backward": {"rev-vdW-DF2_zero_point_change_to_the_top_eV": -0.02, "rev-vdW-DF2_prefactor_over_the_top_at_300_°C_per_s": "1.9e+12", "log10_rate_constant_per_s": {"rev-vdW-DF2": [-1.8, 0.6, 2.4], "r²SCAN+rVV10": [-3.1, -0.4, 1.5], "optB88-vdW": [-4.6, -1.6, 0.4], "RPBE": [-7.2, -3.8, -1.4], "range": [5.4, 4.4, 3.8], "range_without_RPBE": [2.8, 2.2, 2.0]}}, "from_the_gas": {"about": "Of an ideal gas that is trapped at every collision, and then either leaves or takes this step, on 15 sites a nm². It assumes a free way to where the path begins, which may be a ready hole in the layer, so the real chance may be orders of magnitude lower.", "collisions_per_site_and_s_at_10_Pa": [8000.0, 7300.0, 6700.0], "log10_chance_per_collision_if_the_way_in_is_free": {"rev-vdW-DF2": [-8.6, -7.8, -7.2], "r²SCAN+rVV10": [-8.9, -8.1, -7.4], "optB88-vdW": [-7.3, -6.7, -6.3], "RPBE": [-21.3, -18.3, -16.1], "range": [14.0, 11.6, 9.8], "range_without_RPBE": [1.6, 1.4, 1.1]}}}, "in_rev-vdW-DF2": {"apart": {"SiH2Cl2*": "it lies clear of the slab", "SiHCl2*": "Si to 1 Si", "H*": "H to 1 Si"}, "along_the_path": {"before": {"eV_against_the_top_on_the_structures_mesh": -0.69, "parting_Si2–H3_Å": 1.49, "bonded": "it lies clear of the slab"}, "top": {"eV_against_the_top_on_the_structures_mesh": 0.0, "parting_Si2–H3_Å": 1.63, "bonded": "Si to 1 Pt; H to 1 Pt"}, "after": {"eV_against_the_top_on_the_structures_mesh": -0.41, "parting_Si2–H3_Å": 2.36, "bonded": "Si to 1 Pt; H to 2 Pt"}}, "at_the_top": {"bonds_to_the_slab_Å": {"Si2–Pt(s)": [2.68], "H3–Pt(s)": [1.78]}, "own_bonds_Å": {"Cl1–Si2": 2.08, "Si2–H3": 1.63, "Si2–H4": 1.47, "Si2–Cl5": 2.09}, "bader_charge_e": -0.02, "bader_charges_e": {"Cl1": -0.74, "Si2": 2.49, "H3": -0.42, "H4": -0.61, "Cl5": -0.74}, "work_function_eV": {"the_layer_alone": 4.15, "with_it": 4.21}, "wavenumbers_cm-1": "92i 53 72 96 119 160 217 416 475 521 692 832 1177 1260 2262", "to_the_nearest_spectators_Å": ["H4–H(l) 1.91", "Cl5–H(l) 2.62", "Cl5–H(l) 2.72"], "structure_Å": "Cl1 0.00 0.00 2.89; Si2 -1.79 -0.72 2.12; H3 -1.21 -1.33 0.72; H4 -2.83 0.21 2.58; Cl5 -2.28 -2.45 3.18; Pt(s) -2.18 -0.50 -0.52; H(l) -3.07 2.09 2.29; H(l) 0.00 -3.45 2.39; H(l) -4.37 -3.80 2.08"}}, "notes": ["The two faces' tops are bound in unlike ways, so their difference includes a change of path.", "In RPBE the reactant lies above the free molecule at this structure, so barriers and rates from that state mean little there."], "run_times": ["a search for a fragment's layers with the learned potential PET-MAD (208 atoms): 12,442 s on 16 vCPUs (AMD EPYC).", "anneals by molecular dynamics, and relaxations with a learned potential, and not DFT (144 atoms): 141 s on one shared H100.", "relaxations with a learned potential, and not DFT (144 atoms): 2 s on one shared H100.", "rev-vdW-DF2 relaxation of a slab in our DFT code, 5 runs (144 atoms): 504 to 904 s each on 16 vCPUs (AMD EPYC, Intel Xeon).", "rev-vdW-DF2 single point on a slab in our DFT code, with a search for lower electronic states, 3 runs (144 to 149 atoms): 88 to 494 s each on 16 vCPUs (AMD EPYC).", "a search for a fragment's poses with the learned potential PET-MAD (101 atoms): 426 s on 16 vCPUs (Intel Xeon).", "a search for a step's saddles with the learned potential PET-MAD, 2 runs (101 to 149 atoms): 1,061 to 4,375 s each on 16 vCPUs (AMD EPYC, Intel Xeon).", "a search for a fragment's poses among spectators with the learned potential PET-MAD (149 atoms): 1,046 s on 16 vCPUs (Intel Xeon).", "rev-vdW-DF2 search for a saddle and its ends in our DFT code, with the learned potential PET-MAD choosing the steps (149 atoms): 1,753 s on 16 vCPUs (Intel Xeon).", "r²SCAN+rVV10 single point on a slab in our DFT code, with a search for lower electronic states, 2 runs (144 to 149 atoms): 264 to 281 s each on 16 vCPUs (AMD EPYC).", "optB88-vdW single point on a slab in our DFT code, with a search for lower electronic states, 2 runs (144 to 149 atoms): 90 to 92 s each on 16 vCPUs (AMD EPYC, Intel Xeon).", "RPBE single point on a slab in our DFT code, with a search for lower electronic states, 2 runs (144 to 149 atoms): 64 s each on 16 vCPUs (AMD EPYC, Intel Xeon).", "rev-vdW-DF2 force constants of an adsorbate by finite differences in our DFT code (149 atoms): 940 s on 16 vCPUs (Intel Xeon)."]}